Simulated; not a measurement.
{"formula": "TaNi2Pt", "space_group": "Cmcm", "property": "plasma frequency and Fermi velocity", "method": {"name": "r²SCAN", "program": "The DFT code and BoltzTraP2 26.3.1", "known_error": "In our tests on 28 metals, its plasma frequencies missed the measured ones by 13% in the median and were mostly too high, most of all in the magnets Fe and FeSn, at 1.7 and 2.6 times the measured."}, "notes": ["BoltzTraP2 interpolated the bands from 822 irreducible k-points. The sums over the Fermi surface are at 300 K, without spin–orbit coupling. The plasma frequency is Drude's, unscreened. All electrons are taken to have one mean free path λ, which isn't calculated. Correlations that make electrons heavier are left out."], "structure": {"cell": {"a": 5.368, "b": 8.995, "c": 4.392}, "sites": [["Ta", "4c", 0, 0.1622, 0.25], ["Ni", "8g", 0.2436, 0.9201, 0.25], ["Pt", "4c", 0, 0.6623, 0.25]], "relaxed_in": "r²SCAN", "starting_structure": "a calculated one from the Alexandria database"}, "values": {"plasma_frequency_eV": 3.4, "rms_fermi_velocity_1e5_m_per_s": 3.46, "resistivity_times_mean_free_path_1e-16_ohm_m2": 16.9, "lowest_plasma_frequency_eV": 2.9, "highest_plasma_frequency_eV": 3.68, "resistivity_times_mean_free_path_along_best_axis_1e-16_ohm_m2": 14.2, "resistivity_times_mean_free_path_along_worst_axis_1e-16_ohm_m2": 24.2}, "ground_state": {"method": "r²SCAN", "program": "dft", "energy_above_hull_meV_per_atom": 25, "magnetic_order": "none"}, "notes_on_the_results": {"notes": ["The plasma frequency is 3.68 eV along c, 3.58 along a and 2.90 along b, with a root mean square of 3.40. On their own k-mesh, these sums have 0.49 states per eV and atom at the Fermi level.", "The resistivity times λ is 14.2 × 10⁻¹⁶ Ω m² along c, 15.3 along a and 24.2 along b, with a harmonic mean of 16.9.", "The remaining notes are on the crystal's structure and ground state.", "The crystal lies 25 meV per atom above another structure of this formula, one from our own calculations in space group Pmn2_1."]}, "run_times": {"this_property": ["r²SCAN single point with band energies (8 atoms, 420 k-points, bands at 135 k-points): 23 s on 4 vCPUs (Intel Xeon).", "r²SCAN single point with band energies, 4 runs (8 atoms, 420 k-points): from 9 s (bands at 315 k-points) to 18 s (bands at 822 k-points) on 16 vCPUs (AMD EPYC), summing to 47 s.", "BoltzTraP2, band interpolation and Boltzmann transport, 3 runs (8 atoms, 6 bands): from 3 s (135 irreducible k-points) to 7 s (822 irreducible k-points) on 4 vCPUs (Intel Xeon), summing to 13 s.", "Together these used 15 vCPU-minutes."]}}